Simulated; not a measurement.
{"formula": "Li2Mn3I8", "space_group": "R-3m", "property": "relaxed structure and formation energy", "method": {"name": "r²SCAN+U+rVV10 (U = 1.7 eV on Mn)", "program": "our DFT code", "known_error": "On oxides and halides with a U in our tests, it missed measured formation enthalpies by 0.03 eV per atom and volumes by 2% on average. Its competing phases and elements may have used any of our builds. Put on one zero, their energies agreed within 0.13 meV per atom in nine of ten, but about one magnetic run in fifty ended in another state."}, "notes": ["A learned potential took the relaxation's first steps, and DFT finished it. No distortion of lower symmetry was looked for, except any that an order of spins or orbitals brings, so the crystal may be unstable against one.", "The values with spin–orbit coupling rest on a further run, with no atom moved and the spins started along c. All the others leave it out. In our tests on six compounds, our DFT code and VASP differed by 0.01 eV per atom on average in the coupling's effect on the formation energy.", "The hull is built from a list of measured and predicted phases of these elements, in the same method. Most of those were relaxed by a learned potential and then loosely by DFT, which in a few left the potential's cell as it was.", "The energies of the metals with a U, and of O₂, F₂ and Cl₂, each have a shift that is fitted to measured formation enthalpies.", "A label such as I1 counts that element's sites, in the structure's order.", "The formation energy is relative to bcc Li, Mn's fitted energy and solid I₂.", "Our list of phases has no other structure of this formula, so none was compared.", "Its gap is called direct or indirect in the zone of the magnetic cell, which is twice as large as the crystal's primitive cell and folds its bands.", "In our tests on five chlorides and bromides, the gap in r²SCAN with a U was up to 1.5 eV too narrow.", "With spin–orbit coupling a gap in r²SCAN+U+rVV10 is usually too narrow, so it needn't be nearer the real one than the gap without.", "r²SCAN+U+rVV10 can choose the wrong magnetic order, or give one to a crystal that really has none."], "caution": "Some of these results are doubtful; see the notes after them.", "values": {"formation_energy_eV_per_atom": -0.956, "energy_above_hull_meV_per_atom": 52, "band_gap_eV": 3.01, "gap_is_direct": true, "least_direct_gap_eV": 3.01, "density_g_per_cm3": 4.52, "volume_Å3_per_atom": 33.73, "magnetic_order": "antiferromagnetic", "kind_of_order_is_decided_in_this_method": true, "net_moment_μB_per_formula_unit": 0.0, "formation_energy_with_spin_orbit_eV_per_atom": -0.939, "band_gap_with_spin_orbit_eV": 2.7, "dimensions_of_bonding": 2, "is_polar": false, "nearest_neighbours_Å": {"Li–I": 2.9, "Mn–I": 2.91}, "neighbours": {"Li": "6 I (3 at 2.90 and 3 at 3.35 Å) [LiI₆ trigonal prism]", "Mn": "6 I (2 at 2.91 and 4 at 2.92 Å) [MnI₆ octahedron]", "I1": "3 Mn at 2.91 Å", "I2": "2 Li at 2.90 and 3.35 Å and 2 Mn at 2.92 Å"}, "lowest_mixture_of_other_formulas": [{"formula": "MnI2", "space_group": "P-3m1", "share_of_atoms": 0.692, "formation_energy_eV_per_atom": -0.848, "structure_is_from": "the Materials Project"}, {"formula": "LiI", "space_group": "Fm-3m", "share_of_atoms": 0.308, "formation_energy_eV_per_atom": -1.365, "structure_is_from": "the Materials Project"}], "energy_above_that_mixture_meV_per_atom": 52}, "structure": {"cell": {"a": 8.297, "c": 22.064}, "sites": [["Li", "6c", 0, 0, 0.3191], ["Mn", "9d", 0.5, 0, 0.5], ["I", "6c", 0, 0, 0.092], ["I", "18h", 0.1645, 0.8355, 0.2431]], "relaxed_in": "r²SCAN+U+rVV10 (U = 1.7 eV on Mn)", "before_relaxation": {"source": "a calculated one, made by putting other elements into a structure from the Materials Project or the Crystallography Open Database and relaxing it with the learned potential PET-OMat", "space_group": "R-3m", "cell": {"a": 8.455, "c": 22.501}, "sites": [["Li", "6c", 0, 0, 0.3028], ["Mn", "9d", 0.5, 0, 0.5], ["I", "6c", 0, 0, 0.0952], ["I", "18h", 0.1627, 0.8373, 0.2403]]}}, "notes_on_the_results": {"notes": ["Through its 6 I, Li shares edges with 3 Li and 3 Mn, and corners with 6 Mn. Through its 6 I, Mn shares edges with 2 Li and 4 Mn, and corners with 4 Li.", "The strongest bonds, judged by their lengths, form layers, and the shortest contact between those is Li–I at 3.35 Å.", "Occupations of the d shells' natural orbitals, out of 1 for each spin, with U = 1.7 eV on Mn: Mn, majority 1.00 × 5 and minority 0.11 × 2, 0.02 × 3.", "Its band edges weren't searched for again with spin–orbit coupling, so its gap with that may be too wide."]}, "run_times": {"relaxation_and_ground_state": ["The learned potential PET-OMat, first guess at the structure, which DFT may not use (13 atoms): 9 s on 4 vCPUs (AMD EPYC).", "Our DFT code, r²SCAN+U+rVV10 single point, 5 runs (13 atoms, spin-polarised): from 16 s to 23 s (both of those: 25 k-points, light settings) on 4 vCPUs (Intel Xeon), summing to 1.7 min.", "Our DFT code, r²SCAN+U+rVV10 single point, 3 runs (26 atoms, spin-polarised, light settings): from 6 s (16 k-points) to 23 s (18 k-points) on 16 vCPUs, summing to 47 s.", "Our DFT code, r²SCAN+U+rVV10 relaxation, 5 runs (spin-polarised): from 15 s (13 atoms, 108 k-points, 2 steps) to 36 s (13 atoms, 98 k-points, 3 steps) on 16 vCPUs (Intel Xeon), summing to 2.1 min.", "Our DFT code, r²SCAN+U+rVV10 single point with band energies, 3 runs (26 atoms, spin-polarised): from 29 s (16 k-points, bands at 6 k-points) to 55 s (49 k-points, bands at 20 k-points) on 16 vCPUs (Intel Xeon), summing to 2.1 min.", "Our DFT code, r²SCAN+U+rVV10+SOC single point with band energies (26 atoms, 16 k-points, bands at 6 k-points): 24 s on 16 vCPUs (AMD EPYC).", "Together these used 95 vCPU-minutes."]}}